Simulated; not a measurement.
{"formula": "MgSeO4", "space_group": "I-4", "property": "relaxed structure and formation energy", "method": {"name": "r²SCAN", "program": "dft", "known_error": "On oxides and halides in our tests, it missed measured formation enthalpies by 0.07 eV per atom and volumes by 1% on average. Its competing phases and elements may have used any of our builds. Put on one zero, their energies agreed within 0.13 meV per atom in nine of ten, but about one magnetic run in fifty ended in another state."}, "notes": ["A learned potential took the relaxation's first steps, and DFT finished it. No distortion of lower symmetry was looked for, except any that an order of spins or orbitals brings, so the crystal may be unstable against one.", "The hull is built from a list of measured and predicted phases of these elements, in the same method. Most of those were relaxed by a learned potential and then loosely by DFT, which in a few left the potential's cell as it was.", "The formation energy is relative to hcp Mg, trigonal Se and O₂ molecules.", "The gap in r²SCAN is typically 20 to 30% too narrow, by our tests."], "structure": {"cell": {"a": 5.366, "c": 7.703}, "sites": [["Mg", "2a", 0, 0, 0], ["Se", "2c", 0, 0.5, 0.25], ["O", "8g", 0.1275, 0.2827, 0.1302]], "relaxed_in": "r²SCAN", "before_relaxation": {"source": "a calculated one from the Alexandria database", "space_group": "I-4", "cell": {"a": 5.442, "c": 7.83}, "sites": [["Mg", "2a", 0, 0, 0], ["Se", "2c", 0, 0.5, 0.25], ["O", "8g", 0.1272, 0.2815, 0.1302]]}}, "values": {"formation_energy_eV_per_atom": -1.493, "energy_above_hull_meV_per_atom": 74, "cohesive_energy_eV_per_atom": 4.09, "band_gap_eV": 5.02, "gap_is_direct": true, "least_direct_gap_eV": 5.02, "density_g_per_cm3": 2.5, "volume_Å3_per_atom": 18.49, "magnetic_order": "none", "dimensions_of_bonding": 3, "is_polar": false, "nearest_neighbours_Å": {"Se–O": 1.64, "Mg–O": 1.94}, "neighbours": {"Mg": "4 O at 1.94 Å [MgO₄ tetrahedron, angles 105 to 118°]", "Se": "4 O at 1.64 Å [SeO₄ tetrahedron]", "O": "1 Se at 1.64 Å and 1 Mg at 1.94 Å"}, "lowest_mixture_of_other_formulas": [{"formula": "MgSeO3", "space_group": "C2/c", "share_of_atoms": 0.833, "formation_energy_eV_per_atom": -1.79, "structure_is_by_analogy": true}, {"formula": "O2", "space_group": "C2/m", "share_of_atoms": 0.167, "formation_energy_eV_per_atom": -0.028, "structure_is_from": "the Materials Project"}], "energy_above_that_mixture_meV_per_atom": 4}, "measured": ["Measured on MgSeO4 (phase not stated): formation enthalpy -968.04 kJ/mol, or -1.6722 eV/atom (298 K).", "Measured on MgSeO4 (phase not stated): formation enthalpy -968.51 kJ/mol (298 K)."], "notes_on_the_results": {"notes": ["Through its 4 O, Mg shares corners with 4 Se. Through its 4 O, Se shares corners with 4 Mg.", "The crystal lies 74 meV per atom above another structure of this formula, one from the Materials Project in space group Cmcm. That structure has a formation energy of −1.567 eV per atom and 12.1 Å³ per atom, and is listed with 12 atoms in its primitive cell. On its own mesh of k-points, that structure's gap is 4.0 eV in r²SCAN. The Materials Project or the COD lists a sample in that space group.", "No moments survive from a start with parallel spins.", "The band gap is direct, at Γ. The valence bands are as high at the zone-boundary point k = (0, 0, 1), to within 0.01 eV. Here k is in the reciprocal axes of the conventional cell."]}, "run_times": {"relaxation_and_ground_state": ["The learned potential PET-MAD, first guess at the structure, which DFT may not use (6 atoms): 12 s on 4 vCPUs (Intel Xeon).", "r²SCAN single point, 2 runs (6 atoms): 12 s (72 k-points, spin-polarised) and 17 s (7×7×7 k-mesh) on 4 vCPUs (Intel Xeon).", "r²SCAN relaxation (6 atoms, 72 k-points, 6 steps): 15 s on 4 vCPUs (Intel Xeon).", "r²SCAN single point with band energies, 2 runs (6 atoms, 75 k-points): 15 s (bands at 21 k-points) and 16 s (bands at 79 k-points) on 4 vCPUs (Intel Xeon).", "Together these used 5.8 vCPU-minutes."]}}